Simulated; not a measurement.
{"formula": "Cr4GaAlC2", "space_group": "P-6m2", "property": "orbital make-up of the electronic states", "method": {"name": "r²SCAN, with Löwdin's projections of the states", "program": "our DFT code", "known_error": "In our tests on 61 crystals, our DFT code and VASP agreed within 0.05 eV on a centre and 1 point on a share nine times in ten, but another choice of orbitals often changes a share by 10 to 60% of itself, and typically moves a centre by 0.1 eV, or by 0.3 for an early metal's d and 0.7 for a metal's p."}, "notes": ["Our DFT code projects the states on free atoms' orbitals, made orthogonal by Löwdin's method, and our own script averages over energy, so counts and shares are approximate.", "A shell's centre is the mean energy of the middle 80% of its filled states, over all its element's atoms, and its marks are the means around their 10% and 90% points. Its count includes its share of the bonds, so a formally empty shell has one too.", "Energies are from the Fermi level, and states are counted down to −17 eV. A shell may have gaps between its marks, so its centre is a mean and needn't be a level. Weight in a distant band can pull a mark far out, and the centre too.", "Densities of states are of both spins, and are converged to about 5%, except beside narrow peaks and in dips. Those at the Fermi level are averaged over about 0.1 eV, so beside a steep edge they take in its tail.", "The rest of the states lies in shells that aren't named, such as most elements' outer s, or in no orbital, as between the atoms. Most metals' empty p shells aren't projected on, so their neighbours' counts and shares take in part of that weight.", "The remaining notes are on the crystal's structure and ground state.", "r²SCAN puts the magnetic metals Cr, Fe and Co too low in energy beside many of their compounds, so one that has been made can seem unstable, most of all where that element is among its competing phases.", "r²SCAN can give a metal moments that are too large, or that the real one lacks, and can choose the wrong order."], "caution": "The crystal's structure or ground state is in some doubt; see the notes after the results.", "values": {"filled_shells": {"Cr 3d": {"electrons_per_atom": 5.1, "centre_eV": -2.6, "lower_mark_eV": -6.4, "upper_mark_eV": -0.5}, "Ga 4s": {"electrons_per_atom": 1.1, "centre_eV": -6.8, "lower_mark_eV": -10.0, "upper_mark_eV": -3.2}, "Ga 4p": {"electrons_per_atom": 2.2, "centre_eV": -3.85, "lower_mark_eV": null, "upper_mark_eV": -1.4}, "Al 3p": {"electrons_per_atom": 2.2, "centre_eV": -3.72, "lower_mark_eV": -7.7, "upper_mark_eV": -1.5}, "C 2p": {"electrons_per_atom": 3.2, "centre_eV": -4.92, "lower_mark_eV": -6.6, "upper_mark_eV": -2.9}}, "states_at_the_fermi_level_per_eV_per_atom": 0.46, "mean_states_per_eV_per_atom_in_ranges_from_the_fermi_level": {"−1.5 to 0 eV": 0.64, "−0.3 to 0 eV": 0.54, "0 to 0.3 eV": 0.46, "0 to 1.5 eV": 0.68}, "shares_at_the_fermi_level_percent": {"Cr 3d": 89, "C 2p": 5, "Ga 4p": 2, "Al 3p": 2, "the rest": 2}, "states_at_the_fermi_level_per_eV_per_atom_of_its_element": {"Cr 3d": 0.82, "Ga 4s": 0.018, "Ga 4p": 0.075, "Al 3p": 0.07, "C 2p": 0.09}}, "structure": {"cell": {"a": 2.867, "c": 12.709}, "sites": [["Cr", "2g", 0, 0, 0.3348], ["Cr", "2h", "1/3", "2/3", 0.1628], ["Ga", "1a", 0, 0, 0], ["Al", "1d", "1/3", "2/3", 0.5], ["C", "2i", "2/3", "1/3", 0.2488]], "relaxed_in": "r²SCAN", "starting_structure": "a calculated one from the Materials Project"}, "ground_state": {"method": "r²SCAN", "program": "our DFT code", "energy_above_hull_meV_per_atom": 1, "magnetic_order": "antiferromagnetic"}, "notes_on_the_results": {"notes": ["Part of Ga 4p lies far down, among the s bands, which pull its lower mark down to −8.6 eV, so that isn't given as a value.", "Within 1.5 eV of the Fermi level the density of states, per eV and atom and averaged over about 0.1 eV, is highest (0.96) at −0.65 eV. It stays above half of that from −1.08 to −0.03 eV. Within 1.5 eV of the Fermi level it is lowest (0.41) at +0.35 eV.", "The remaining notes are on the crystal's structure and ground state.", "In its magnetic order, a distortion strains the crystal by up to 0.4% and shifts atoms by up to 0.04 Å, which is averaged out in the structure that is given."]}, "run_times": {"this_property": ["Our DFT code, r²SCAN single point with density of states (16 atoms, 252 k-points, 1,794-point k-mesh for the density of states, spin-polarised): 87 s on 16 vCPUs (AMD EPYC)."]}}